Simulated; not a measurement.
{"formula": "Ca5Co3Si4O16", "space_group": "P-1", "property": "refractive index and optical absorption", "method": {"name": "r²SCAN+U by independent particles, moved to HSE06's gap, without excitons, local fields, phonons or spin–orbit coupling", "program": "dft", "known_error": "We have no test on magnets, and in our tests on 54 other crystals with direct gaps over 1.2 eV, it missed the refractive index measured below the gap by 3% on average."}, "notes": ["In a magnet one shift for all transitions is crude, and those within an ion's own shell, which colour many such crystals, are missing.", "The onsets share the error of HSE06's gap. In our tests on 44 magnetic insulators of 3d metals, HSE06 missed the measured gap, mostly an edge of absorption, by 0.7 eV on average, and was usually too wide.", "Coordinates of k are in the reciprocal axes of the conventional cell.", "The remaining notes are on the crystal's structure and ground state.", "In our tests on oxides, the gap in r²SCAN with a U missed measured ones by 0.5 eV on average, and was about as often too wide as too narrow.", "r²SCAN+U can choose the wrong magnetic order, or give one to a crystal that really has none."], "caution": "Some of these results are doubtful; see the notes after them.", "structure": {"cell": {"a": 4.889, "b": 6.479, "c": 11.151, "alpha": 88.94, "beta": 89.1, "gamma": 89.34}, "sites": [["Ca", "1a", 0, 0, 0], ["Ca", "2i", 0.0204, 0.743, 0.7189], ["Ca", "2i", 0.4822, 0.7529, 0.2269], ["Co", "1c", 0, 0.5, 0], ["Co", "1f", 0.5, 0, 0.5], ["Co", "1h", 0.5, 0.5, 0.5], ["Si", "2i", 0.087, 0.2484, 0.5808], ["Si", "2i", 0.4199, 0.2684, 0.09], ["O", "2i", 0.2185, 0.4482, 0.6464], ["O", "2i", 0.2173, 0.0451, 0.6493], ["O", "2i", 0.246, 0.7499, 0.4241], ["O", "2i", 0.2473, 0.2499, 0.449], ["O", "2i", 0.2484, 0.73, 0.9116], ["O", "2i", 0.2701, 0.4659, 0.1544], ["O", "2i", 0.2863, 0.2682, 0.9548], ["O", "2i", 0.2977, 0.0618, 0.1583]], "relaxed_in": "r²SCAN+U (U = 2.3 eV on Co)", "starting_structure": "a calculated one from the Materials Project"}, "values": {"refractive_index_at_long_wavelengths": 1.71, "electronic_permittivity": 2.92, "refractive_index_at_589_nm": 1.73, "refractive_index_at_589_nm_by_polarisation": {"at 3° from c": 1.71, "at 16° from b": 1.73, "at 17° from a": 1.74}, "birefringence_at_long_wavelengths": 0.021, "birefringence_at_589_nm": 0.023, "abbe_number": 54, "onset_of_direct_absorption_at_1_per_μm_eV": 5.26, "onset_above_band_gap_eV": 0.68, "onset_of_direct_absorption_at_10_per_μm_eV": 6.8, "direct_absorption_at_589_nm_per_μm": 0, "efficiency_of_an_ideal_solar_cell_0.5_μm_thick_by_direct_absorption_percent": 0.0}, "ground_state": {"method": "r²SCAN+U", "program": "dft", "energy_above_hull_meV_per_atom": 0, "magnetic_order": "ferromagnetic", "kind_of_order_is_decided_in_this_method": false}, "notes_on_the_results": {"notes": ["Every transition is moved up by 1.08 eV, which makes the least direct gap 4.72 eV, as in HSE06. The band gap in HSE06 is 4.58 eV, and without phonons nothing is absorbed between the two.", "The transition across r²SCAN+U's least direct gap, at a point near k = (0.5, 0.4, −0.17), is forbidden or nearly so: its Kane energy 2|p|²/m is under 0.01 eV. No transition at that point up to 3.0 eV higher has a mean Kane energy of 1 eV.", "Direct absorption that is under 1 per μm, but can still matter in a thick piece, begins at the least direct gap of 4.72 eV.", "Some polarisation reaches 1 per μm at 5.04 eV, but from 5.37 to 5.60 eV none does, and only at 5.91 eV do they all. The first polarisation lies at 14° from b and the last at 24° from c, 66° apart. In between, the strongest absorption falls back to 0.06 per μm, at 5.50 eV.", "Up to 12 eV, the mean ε₂, smoothed by 0.1 eV, has peaks of 0.40 at 6.1 eV and 3.3 at 11.3 eV.", "A weaker band lies below the main absorption, and the onset at 1 per μm may be either's.", "The remaining notes are on the crystal's structure and ground state.", "The magnetic order is undecided, since the lowest states are too close to rank with confidence.", "The gap depends on the order: in r²SCAN+U and on the same k-points, another state, with opposed spins and no net moment, has a gap that is 0.10 eV wider."]}, "run_times": {"this_property": ["HSE06 single point with band energies (28 atoms, 18 k-points, bands at 8 k-points, spin-polarised): 73 s on 16 vCPUs (Intel Xeon 6975P-C).", "r²SCAN+U single point with independent-particle optics (28 atoms, 120 k-points, 60-point k-mesh for the optics, 230 bands, k·p interpolation between the k-points, spin-polarised): 1.9 min on 16 vCPUs (AMD EPYC).", "r²SCAN+U single point with independent-particle optics (28 atoms, 120 k-points, 1 k-point for the optics, 87 empty bands, spin-polarised): 3.2 min on 16 vCPUs (AMD EPYC).", "Together these used 1.7 vCPU-hours."]}}